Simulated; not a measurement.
{"formula": "PtSeBr2", "space_group": "P-1", "property": "spin–orbit splittings at the band edges", "method": {"name": "r²SCAN with spin–orbit coupling", "program": "dft", "known_error": "In our tests on 11 semiconductors with no atom heavier than tellurium, r²SCAN's split-off energies were typically 5% under the measured ones (in Carrier and Wei, arXiv:cond-mat/0403409), while its gaps are usually too narrow, and its spin splittings have had only one test against measurement (Sakano et al., arXiv:1205.3005)."}, "notes": ["The bands, and so the gap, were made self-consistent with spin–orbit coupling, with no atom moved.", "The crystal has an inversion, which with time reversal keeps every level twofold, so no band's spins are split.", "Coordinates of k are in the reciprocal axes of the conventional cell.", "The remaining notes are on the crystal's structure and ground state.", "In our tests on compounds of Rh, Ir, Pd, Pt or Au with oxygen or a halogen, the gap in r²SCAN+rVV10 was typically 30 to 50% narrower than HSE06's, which may itself be too wide."], "values": {"r²SCAN_gap_without_the_coupling_eV": 1.28, "r²SCAN_gap_with_the_coupling_eV": 1.19, "valence_top_at": "near k = (0.5, 0.35, 0.37)", "conduction_bottom_at": "near k = (0.5, 0.04, 0.08)", "valence_spin_splitting_meV": 0, "valence_spin_splitting_coefficient_α_eV_Å": 0, "conduction_spin_splitting_meV": 0, "conduction_spin_splitting_coefficient_α_eV_Å": 0}, "structure": {"cell": {"a": 3.991, "b": 6.792, "c": 8.085, "alpha": 72.08, "beta": 82.12, "gamma": 79.98}, "sites": [["Pt", "2i", 0.2327, 0.2373, 0.0017], ["Se", "2i", 0.3459, 0.0037, 0.8251], ["Br", "2i", 0.1307, 0.4684, 0.1992], ["Br", "2i", 0.3308, 0.7937, 0.4283]], "relaxed_in": "r²SCAN+rVV10", "starting_structure": "a calculated one from the Alexandria database"}, "ground_state": {"method": "r²SCAN+rVV10", "program": "dft", "energy_above_hull_meV_per_atom": 59, "magnetic_order": "none"}, "notes_on_the_results": {"notes": ["Without the coupling, neither edge is a threefold level that lies clear of the other bands, so no split-off energy is given."]}, "run_times": {"this_property": ["r²SCAN single point (8 atoms, 60 k-points): 14 s on 4 vCPUs (Intel Xeon).", "r²SCAN single point (8 atoms, 200 k-points): 5 s on 16 vCPUs (AMD EPYC).", "r²SCAN single point with band energies (8 atoms, 60 k-points, bands at 179 k-points): 4 s on 16 vCPUs (AMD EPYC).", "r²SCAN single point with band energies, 2 runs (8 atoms, 60 k-points): 18 s (bands at 15 k-points) and 24 s (bands at 39 k-points) on 4 vCPUs (Intel Xeon).", "r²SCAN+SOC single point with band energies (8 atoms, 60 k-points, with a search for the band edges over many further k-points): 6 s on 16 vCPUs (AMD EPYC).", "Together these used 7.7 vCPU-minutes."]}}